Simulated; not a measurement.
{"material": "amorphous Sn₇₅Al₁₇Ga₈ oxide", "family": "amorphous oxide semiconductors", "design": {"base": "Sn", "second": "Al", "second_percent": 17, "third": "Ga", "third_percent": 8, "fourth": null, "fourth_percent": 0}, "nominal_atomic_percent": {"Al": 5.91, "Ga": 2.78, "O": 65.22, "Sn": 26.09}, "method": "One cell of this glass, which learned potentials quenched from the melt and DFT then relaxed. One cell's values scatter about the glass's. Springs kept the hot anions from pairing. So fast a quench leaves more disorder than a real glass has, and the composition may really crystallise or unmix. VASP then calculated the cells in r²SCAN+rVV10 at one k-point, without spin. A cell counts as relaxed if no force is over 0.15 eV/Å. A learned potential proposes how the ions follow a strain or a field, and directions in which it slides are pinned. That can leave one cell's modulus a fifth too high. The moduli are Voigt's averages, an upper bound. Neighbours are counted within 1.32 times the cation's usual distance to its three nearest anions, and their means are over the cations. The mean bond length averages each kind of bond's median. The formation energy is from the elements' crystals and molecules, whose runs had their own cutoff and k-meshes, with no correction. The electrons' responses are plain r²SCAN's. ε∞ is from our DFT code, by perturbation theory on a 3×3×3 mesh, with the cells as VASP had relaxed them. The ions' part of κ is VASP's, with Born charges from a finite field at one k-point. The spectrum is VASP's, of independent electrons on a 3×3×3 mesh, with the empty bands raised by HSE06's shift. Tauc's line is fitted where α is 30,000 to 200,000 per cm, and no gap is given where it ends well below the cells' lowest transitions. The index is at 633 nm, from our DFT code's ε∞, with that spectrum's dispersion.", "check_against_measurements": {"summary": "Against measurements on dense films and bulk glasses of oxides and oxynitrides, this method's mean error, and its root-mean-square error in a change, were: density 1% low and 5% (45 cases); Young's modulus 18% low and 21% (29 cases); index 1% high and 3% (34 cases); dielectric constant κ 3% low and 37% (76 cases); Tauc gap 13% low and 23% (31 cases, and 1 with no value). Over amorphous materials of all sorts, they were 1% high and 2% for 50 bond lengths, and 1% high and 13% for 53 coordination numbers. No formation energy or thermal conductivity was compared. Those cases had ε∞ from VASP's finite field at one k-point, so the index and κ with our DFT code's ε∞ haven't been compared with measurements.", "properties": {"density": {"bar": "met", "least_change_taken_as_resolved": "12%"}, "Young's modulus": {"bar": "missed, with an error in a change of 21% (23% among films), against a bar of 11% and 64% for predicting no change", "least_change_taken_as_resolved": "26%"}, "refractive index": {"bar": "missed, with an error in a change of 4.1% among films, against a bar of 3.5% and 19% for predicting no change", "least_change_taken_as_resolved": "7%"}, "dielectric constant κ": {"bar": "missed, with an error in a change of 37% (45% among films), against a bar of 15% and 90% for predicting no change", "least_change_taken_as_resolved": "57%"}, "mean bond length": {"bar": "missed, with an error in a change of 2.7% among films, against a bar of 2% and 22% for predicting no change", "least_change_taken_as_resolved": "4%"}, "mean coordination number": {"bar": "missed, with an error in a change of 13% (15% among films), against a bar of 10% and 69% for predicting no change", "least_change_taken_as_resolved": "17%"}}}, "atoms_in_the_cell": {"Al": 5, "Ga": 3, "O": 64, "Sn": 26}, "density_g_per_cm3": 6.379, "youngs_modulus_gpa": 166.404, "mean_coordination": 5.853, "mean_bond_length_angstrom": 2.044, "formation_energy_ev_per_atom": -1.97, "static_dielectric_constant": 14.23, "refractive_index": 2.095, "bulk_modulus_gpa": 151.81, "shear_modulus_gpa": 63.161, "electronic_dielectric_constant": 4.202, "hse06_gap_between_levels_at_gamma_ev": 2.467, "failures": [], "structure_from_the_learned_potential": {"cubic_cell_side_angstrom": 10.518, "positions_angstrom": {"Al": [[2.645, 8.94, 5.981], [8.264, 0.746, 3.925], [3.099, 1.631, 10.084], [8.595, 3.028, 1.547], [0.896, 1.202, 1.249]], "Ga": [[5.818, 0.038, 10.159], [5.695, 10.066, 2.926], [1.118, 9.575, 9.044]], "O": [[2.842, 7.17, 5.448], [6.242, 7.745, 4.318], [2.424, 8.85, 7.758], [1.573, 2.494, 2.419], [8.013, 6.418, 8.941], [3.858, 10.034, 3.157], [2.218, 8.22, 10.312], [0.772, 5.866, 4.361], [7.353, 1.15, 7.035], [9.672, 1.849, 0.958], [4.547, 9.234, 0.17], [7.61, 2.126, 2.792], [0.713, 2.018, 6.832], [2.568, 3.251, 8.159], [1.172, 5.663, 1.754], [6.387, 8.641, 1.954], [0.862, 8.55, 5.696], [8.103, 9.258, 10.174], [6.633, 0.072, 4.447], [8.492, 5.387, 5.006], [2.5, 0.123, 5.446], [0.288, 10.384, 0.04], [2.619, 0.499, 0.932], [7.543, 3.883, 8.319], [4.562, 6.799, 8.174], [5.618, 6.147, 0.535], [3.149, 4.567, 3.045], [4.536, 8.872, 6.103], [8.793, 2.227, 4.981], [2.844, 2.686, 5.18], [7.581, 8.906, 6.695], [3.951, 2.963, 0.719], [9.357, 7.761, 3.84], [1.75, 6.1, 7.997], [7.201, 1.222, 9.664], [5.892, 0.695, 1.44], [6.76, 6.368, 6.578], [10.289, 4.641, 7.034], [9.703, 10.159, 8.094], [6.212, 3.535, 5.553], [1.592, 8.235, 2.896], [1.037, 0.278, 2.969], [7.88, 6.513, 2.167], [5.665, 9.583, 8.443], [0.028, 7.948, 9.007], [10.381, 4.82, 9.896], [4.59, 2.173, 3.408], [10.027, 7.381, 1.158], [4.749, 1.427, 9.439], [2.667, 5.328, 10.248], [9.205, 4.161, 2.72], [1.496, 2.57, 10.4], [4.702, 5.911, 4.202], [9.386, 10.396, 5.118], [7.208, 3.549, 0.568], [9.368, 7.094, 6.738], [4.012, 4.952, 6.411], [6.128, 4.346, 2.905], [4.777, 1.394, 6.811], [2.309, 0.628, 8.722], [3.895, 7.352, 2.225], [5.187, 4.097, 8.934], [9.488, 2.19, 8.6], [8.922, 10.055, 2.638]], "Sn": [[2.57, 6.456, 3.465], [7.93, 7.48, 5.247], [0.81, 6.511, 6.3], [8.668, 8.322, 8.374], [0.538, 3.434, 8.588], [3.995, 8.518, 8.935], [3.485, 5.047, 8.374], [2.732, 1.274, 3.653], [9.414, 1.21, 6.687], [4.433, 3.877, 4.64], [2.306, 3.99, 1.286], [7.674, 3.727, 4.212], [6.72, 5.11, 9.854], [9.89, 6.024, 2.756], [0.896, 6.52, 10.202], [8.341, 8.449, 1.543], [6.01, 10.236, 6.456], [4.888, 6.804, 6.006], [8.378, 5.237, 7.151], [9.09, 0.678, 9.888], [0.145, 9.33, 3.948], [5.826, 6.605, 2.505], [6.102, 2.36, 8.169], [5.653, 2.674, 1.746], [2.686, 1.565, 6.902], [2.981, 9.093, 1.546]]}}, "structure_relaxed_by_dft": {"cubic_cell_side_angstrom": 10.506, "positions_angstrom": {"Al": [[2.645, 8.931, 5.965], [8.258, 0.744, 3.911], [3.092, 1.631, 10.067], [8.59, 3.021, 1.547], [0.893, 1.199, 1.249]], "Ga": [[5.811, 0.037, 10.148], [5.686, 10.038, 2.932], [1.11, 9.566, 9.022]], "O": [[2.845, 7.165, 5.423], [6.239, 7.77, 4.3], [2.422, 8.831, 7.741], [1.579, 2.494, 2.419], [7.996, 6.419, 8.929], [3.844, 10.018, 3.159], [2.207, 8.207, 10.303], [0.772, 5.851, 4.363], [7.348, 1.146, 7.033], [9.668, 1.843, 0.96], [4.54, 9.215, 0.175], [7.609, 2.116, 2.788], [0.713, 2.011, 6.815], [2.572, 3.242, 8.166], [1.167, 5.655, 1.763], [6.377, 8.626, 1.931], [0.862, 8.539, 5.694], [8.085, 9.246, 10.154], [6.626, 0.084, 4.444], [8.476, 5.389, 4.986], [2.493, 0.122, 5.434], [0.285, 10.371, 0.04], [2.615, 0.493, 0.927], [7.542, 3.877, 8.302], [4.562, 6.79, 8.177], [5.61, 6.131, 0.54], [3.155, 4.568, 3.046], [4.528, 8.863, 6.096], [8.791, 2.226, 4.977], [2.833, 2.693, 5.178], [7.568, 8.901, 6.685], [3.946, 2.96, 0.719], [9.361, 7.745, 3.845], [1.747, 6.084, 7.984], [7.193, 1.23, 9.656], [5.886, 0.689, 1.444], [6.748, 6.36, 6.56], [10.275, 4.632, 7.026], [9.697, 10.147, 8.078], [6.21, 3.506, 5.561], [1.583, 8.227, 2.891], [1.021, 0.289, 2.97], [7.869, 6.499, 2.168], [5.658, 9.57, 8.429], [0.02, 7.929, 8.988], [10.364, 4.82, 9.888], [4.582, 2.165, 3.409], [10.013, 7.372, 1.153], [4.74, 1.432, 9.425], [2.661, 5.329, 10.239], [9.2, 4.155, 2.714], [1.49, 2.566, 10.392], [4.737, 5.896, 4.205], [9.375, 10.381, 5.11], [7.206, 3.549, 0.57], [9.357, 7.09, 6.723], [4.005, 4.944, 6.406], [6.124, 4.325, 2.907], [4.767, 1.393, 6.798], [2.308, 0.623, 8.708], [3.888, 7.34, 2.224], [5.185, 4.098, 8.923], [9.479, 2.192, 8.593], [8.906, 10.035, 2.634]], "Sn": [[2.559, 6.448, 3.456], [7.916, 7.482, 5.236], [0.804, 6.503, 6.293], [8.654, 8.317, 8.356], [0.539, 3.433, 8.583], [3.989, 8.512, 8.926], [3.481, 5.042, 8.366], [2.724, 1.277, 3.653], [9.403, 1.212, 6.677], [4.436, 3.868, 4.643], [2.303, 3.989, 1.288], [7.667, 3.717, 4.212], [6.717, 5.103, 9.844], [9.874, 6.017, 2.77], [0.888, 6.521, 10.196], [8.331, 8.441, 1.529], [6.0, 10.23, 6.446], [4.876, 6.801, 6.002], [8.368, 5.237, 7.14], [9.078, 0.681, 9.874], [0.147, 9.32, 3.948], [5.821, 6.598, 2.504], [6.099, 2.363, 8.153], [5.644, 2.663, 1.744], [2.68, 1.568, 6.893], [2.975, 9.076, 1.543]]}}, "run_times": ["r²SCAN response to a field in our DFT code, 4 runs (98 to 103 atoms): 25 to 31 s each on one H100."]}